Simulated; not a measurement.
{"formula": "ZrTi2Fe9", "space_group": "R-3m", "property": "magnetic ground state among collinear orders", "method": {"name": "r²SCAN", "program": "dft", "known_error": "On metals of V to Ni other than oxides and halides in our tests, it told rightly whether a magnet has a net moment or is an antiferromagnet in 82 of 96, made strong magnets' net moments 14% too large on average, and gave moments to 13 of 22 that have no magnetic order. Its competing phases and elements may have used any of our builds. Put on one zero, their energies agreed within 0.13 meV per atom in nine of ten, but about one magnetic run in fifty ended in another state."}, "notes": ["The moments are spins alone, and a site's is that within a sphere whose radius is about 0.4 of its atom's shortest bond.", "A label such as Fe1 counts that element's sites, in the structure's order.", "Moments that are too large can reverse the polarisation's sign, as they do in iron.", "r²SCAN puts the magnetic metals Cr, Fe and Co too low in energy beside many of their compounds, so one that has been made can seem unstable, most of all where that element is among its competing phases.", "In our tests r²SCAN made most magnetic metals' net moments too large, a few by over half. A weak moment can be several times too large, and even a large one may not be real."], "caution": "Some of these results are doubtful; see the notes after them.", "structure": {"cell": {"a": 4.875, "c": 23.59}, "sites": [["Zr", "3a", 0, 0, 0], ["Ti", "6c", 0, 0, 0.1438], ["Fe", "3b", 0, 0, 0.5], ["Fe", "6c", 0, 0, 0.3331], ["Fe", "18h", 0.1653, 0.8347, 0.2481]], "relaxed_in": "r²SCAN", "starting_structure": "a calculated one from the Alexandria database"}, "values": {"magnetic_order": "ferrimagnetic", "kind_of_order_is_decided_in_this_method": true, "net_moment_μB_per_formula_unit": 17.57, "magnetisation_T": 1.27, "site_moments_μB": {"Zr": -0.56, "Ti": -1.17, "Fe1": 2.39, "Fe2": 2.6, "Fe3": 2.55}, "spin_polarisation_at_fermi_level_percent": -8, "list_of_orders": [{"order": "the ground state's order (spins opposed in none of the Fe1–Fe3 pairs at 2.39 Å, none of the Fe2–Fe3 pairs at 2.44 Å, none at 2.46 Å, all of the Fe3–Ti pairs at 2.80 Å and all of the Fe1–Ti pairs at 2.87 Å)", "energy_meV_per_magnetic_atom": 0}, {"order": "spins opposed in none of the Fe1–Fe3 pairs at 2.39 Å, none of the Fe2–Fe3 pairs at 2.44 Å, all at 2.46 Å, all of the Fe3–Ti pairs at 2.80 Å and all of the Fe1–Ti pairs at 2.87 Å", "energy_meV_per_magnetic_atom": 138}, {"order": "spins opposed in none of the Fe1–Fe3 pairs at 2.39 Å, all of the Fe2–Fe3 pairs at 2.44 Å, none at 2.46 Å, all of the Fe3–Ti pairs at 2.80 Å and all of the Fe1–Ti pairs at 2.87 Å", "energy_meV_per_magnetic_atom": 152}, {"order": "spins opposed in all of the Fe1–Fe3 pairs at 2.39 Å, all of the Fe2–Fe3 pairs at 2.44 Å, all at 2.46 Å, all of the Fe3–Ti pairs at 2.80 Å and none of the Fe1–Ti pairs at 2.87 Å (0.7 μB on Ti)", "energy_meV_per_magnetic_atom": 372}]}, "ground_state": {"method": "r²SCAN", "program": "dft", "energy_above_hull_meV_per_atom": 25}, "notes_on_the_results": {"notes": ["By their coarse meshes of k-points, the list's energies can be several meV off.", "The polarisation is averaged over about 0.1 eV, and is negative since it favours the minority spin.", "This is the lowest state found from 85 collinear starts. The list's distances and energies, per Fe, are from rougher runs with fewer k-points, on the structure relaxed from parallel spins. Some spins of a parallel start turned over by themselves, so there is no relaxed parallel state to compare with. The list leaves out further states, from +158 up."]}}